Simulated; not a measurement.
{"formula": "AgMgVCl6", "space_group": "P-31c", "property": "refractive index and optical absorption", "method": {"name": "r²SCAN+U by independent particles, moved to HSE06's gap, without excitons, local fields, phonons or spin–orbit coupling", "program": "dft", "known_error": "We have no test on magnets, and in our tests on 54 other crystals with direct gaps over 1.2 eV, it missed the refractive index measured below the gap by 3% on average."}, "notes": ["The onsets share the error of HSE06's gap. In our tests on 44 magnetic insulators of 3d metals, HSE06 missed the measured gap, mostly an edge of absorption, by 0.7 eV on average, and was usually too wide.", "The remaining notes are on the crystal's structure and ground state.", "In our tests on five chlorides and bromides, the gap in r²SCAN with a U was up to 1.5 eV too narrow.", "r²SCAN+U can choose the wrong magnetic order, or give one to a crystal that really has none."], "caution": "Some of these results are doubtful; see the notes after them.", "values": {"refractive_index_at_long_wavelengths": 1.89, "electronic_permittivity": 3.56, "refractive_index_at_589_nm": 1.94, "birefringence_at_long_wavelengths": 0.007, "birefringence_at_589_nm": 0.003, "abbe_number": null, "onset_of_direct_absorption_at_1_per_μm_eV": 2.73, "onset_above_band_gap_eV": 0.12, "onset_of_direct_absorption_at_10_per_μm_eV": 4.25, "direct_absorption_at_589_nm_per_μm": 0, "efficiency_of_an_ideal_solar_cell_0.5_μm_thick_by_direct_absorption_percent": 6.3}, "structure": {"cell": {"a": 6.298, "c": 11.859}, "sites": [["Ag", "2b", 0, 0, 0], ["Mg", "2c", "1/3", "2/3", 0.25], ["V", "2d", "2/3", "1/3", 0.25], ["Cl", "12i", 0.0119, 0.3621, 0.6349]], "relaxed_in": "r²SCAN+U (U = 1 eV on V)", "starting_structure": "a calculated one from the Alexandria database"}, "ground_state": {"method": "r²SCAN+U", "program": "dft", "energy_above_hull_meV_per_atom": 8, "magnetic_order": "antiferromagnetic", "kind_of_order_is_decided_in_this_method": false}, "notes_on_the_results": {"notes": ["Every transition is moved up by 1.34 eV, which makes the least direct gap 2.63 eV, as in HSE06. That is also its band gap, to within 0.02 eV.", "The transition across r²SCAN+U's least direct gap is forbidden or nearly so: its Kane energy 2|p|²/m is under 0.01 eV. No transition at that point up to 3.0 eV higher has a mean Kane energy of 1 eV.", "Some polarisation reaches 1 per μm at 2.71 eV, and each has done so by 3.17 eV. But they don't all reach it at once until 3.36 eV. By axis, it is first reached at 3.24 eV across c and 2.71 eV along c.", "Up to 10 eV, the mean ε₂, smoothed by 0.1 eV, has peaks of 1.5 at 4.4 eV, 2.1 at 5.4 eV, 2.7 at 7.2 eV and 2.4 at 9.2 eV.", "The mean index rises by 0.0564 from 656 to 486 nm, for an Abbe number of 16.7, which doesn't count, since the crystal absorbs at or near those wavelengths.", "Sunlight (AM1.5G) offers 4.9 mA/cm² above the band gap of 2.61 eV, of which a film 500 nm thick on a mirror, with no reflection at its front, absorbs 3.0. With only the radiative loss of a perfect absorber with that gap, a film's efficiency would be 6.3%. That is as uncertain as the absorption near the edge.", "The shift exceeds the gap that it corrects, so the strength of the absorption near the edge is uncertain. Where that absorption is strong, the index is uncertain too, even at long wavelengths. In a magnet one shift for all transitions is crude, and those within an ion's own shell, which colour many such crystals, are missing.", "The order of its spins splits polarisations that the given structure makes alike, so the spread of the onsets is unsure, and the birefringence may owe something to that order.", "The remaining notes are on the crystal's structure and ground state.", "The magnetic order is undecided, since the lowest states are too close to rank with confidence.", "The gap depends on the order: in r²SCAN+U and on the same k-points, another state, with a net moment of 2.0 μB per formula unit, has a gap that is 0.18 eV narrower."]}, "run_times": {"this_property": ["HSE06 single point with band energies (36 atoms, 8 k-points, bands at 5 k-points, spin-polarised): 2.8 min on 32 vCPUs (Intel Xeon).", "r²SCAN+U single point with independent-particle optics (36 atoms, 72 k-points, 339 bands, k·p interpolation between the k-points, spin-polarised): 7.2 min on 16 vCPUs (Intel Xeon).", "r²SCAN+U single point with independent-particle optics (36 atoms, 72 k-points, 1 k-point for the optics, 72 empty bands, spin-polarised): 94 s on 16 vCPUs (Intel Xeon).", "Together these used 3.8 vCPU-hours."]}}